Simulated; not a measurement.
{"material": "amorphous Sr₀.₇Mg₀.₃O₁ on GaN", "family": "amorphous insulators on GaN and silicon carbide", "design": {"channel": "GaN", "host": "Sr", "guest": "Mg", "share": 0.3, "nitrogen": 0}, "what": "one periodic stack of amorphous Sr₀.₇Mg₀.₃O₁ and GaN(0001), with two interfaces", "formula": "Ga120Mg17Sr40H18N120O66", "method": "Quenched from the melt with the learned potential PET-MAD, and partly relaxed in r²SCAN with the channel's inner planes held. The barriers use this stack's line-up, HSE06 edges for the channel, and dielectric-dependent PBE0 edges for the vibrating glass. The channel is two mirrored halves, whose backs are capped with hydrogen and face each other across a gap.", "check_against_measurements": {"summary": "Barriers for holes were compared with 18 photoemission values from three groups, mostly of simple oxides on GaN. A change of insulator within one group's values was 0.63 eV off, against 1.03 eV for predicting no change, but among the metal oxides alone it was hardly better than predicting no change. Barriers for electrons failed the same check (1.6 eV off, no better than no change), and oxynitrides, the interface's own dipole and the other properties are unchecked.", "properties": {"barrier for holes": {"bar": "missed, with an error in a change of 0.63 eV, where 0.5 was allowed and predicting no change gives 1.03", "least_change_taken_as_resolved": "0.65 eV"}}, "failed": {"barrier for electrons": "an error in a change of 1.63 eV, against a bar of 0.50 and 1.60 for predicting no change"}}, "known_limit": "Against 12 measured cases on GaN and SiC, ten of this method's conduction edges were within about 0.8 eV, as often high as low. MgO's was about 3 eV too low, and that of an oxide of Al and Ti 1.5 eV too high. So a change in the barrier for electrons between insulators was no better than predicting none.", "caveats": ["By our own rule, a cell is partly crystallised if its cations' strongest Bragg peak is over half a perfect crystal's. Glassy ones have 0.15 to 0.4 of it, and some lie between.", "The hybrid's gaps of these glasses can miss those of real films by about 2 eV either way. Silica's is 9.9 eV against a measured 8.9 (Afanas'ev and Stesmans, 2000), and MgO's barriers on GaN are 2.3 eV for holes and 0.1 for electrons, against a measured 1.2 and 2.8 (Supardan and colleagues, 2019)."], "quench_ps": 13.8, "partly_crystallised": false, "strongest_bragg_peak_of_the_cations": 0.402, "barriers_ev": {"electrons": 1.133, "holes": 0.347}, "r2scan_gap_at_one_k_point_ev": 1.693, "largest_force_left_ev_angstrom": 0.106, "structure_from_learned_potential": {"lattice_angstrom": [[9.567, 5.524, 0.0], [-9.567, 5.524, 0.0], [0.0, 0.0, 50.881]], "sites_fractional": [["Ga", 0.0018, 0.5051, 0.5392], ["Ga", 0.1635, 0.8332, 0.5541], ["Ga", 0.0032, 0.0004, 0.5521], ["Ga", 0.1683, 0.3366, 0.5537], ["Ga", 0.3263, 0.6623, 0.5508], ["Ga", 0.3354, 0.1704, 0.5426], ["Ga", 0.5051, 0.5021, 0.5541], ["Ga", 0.6594, 0.8334, 0.5523], ["Ga", 0.4971, 0.001, 0.5534], ["Ga", 0.6709, 0.3314, 0.5542], ["Ga", 0.8376, 0.6677, 0.5512], ["Ga", 0.8302, 0.1616, 0.5522], ["N", 0.1668, 0.6745, 0.5367], ["N", 0.3301, 0.9994, 0.5388], ["N", 0.1668, 0.1709, 0.5385], ["N", 0.336, 0.498, 0.5397], ["N", 0.4928, 0.8329, 0.5389], ["N", 0.5065, 0.3361, 0.5392], ["N", 0.668, 0.6683, 0.5396], ["N", 0.8344, 0.9985, 0.5392], ["N", 0.6652, 0.1645, 0.5396], ["N", 0.8299, 0.4978, 0.5373], ["N", 0.003, 0.8356, 0.5388], ["N", 0.0004, 0.3339, 0.5388], ["Ga", 0.1707, 0.6716, 0.4987], ["Ga", 0.3332, 0.9972, 0.5], ["Ga", 0.1641, 0.1668, 0.4996], ["Ga", 0.3342, 0.4994, 0.5012], ["Ga", 0.4999, 0.8339, 0.5008], ["Ga", 0.5038, 0.3369, 0.5001], ["Ga", 0.6665, 0.6675, 0.5012], ["Ga", 0.8329, 0.9988, 0.5009], ["Ga", 0.6662, 0.1663, 0.5012], ["Ga", 0.829, 0.4998, 0.499], ["Ga", 0.0009, 0.8337, 0.5008], ["Ga", 0.9998, 0.3292, 0.4996], ["N", 0.0, 0.5, 0.4878], ["N", 0.1667, 0.8333, 0.4878], ["N", 0.0, 0.0, 0.4878], ["N", 0.1667, 0.3333, 0.4878], ["N", 0.3333, 0.6667, 0.4878], ["N", 0.3333, 0.1667, 0.4878], ["N", 0.5, 0.5, 0.4878], ["N", 0.6667, 0.8333, 0.4878], ["N", 0.5, 0.0, 0.4878], ["N", 0.6667, 0.3333, 0.4878], ["N", 0.8333, 0.6667, 0.4878], ["N", 0.8333, 0.1667, 0.4878], ["Ga", 0.0, 0.5, 0.4493], ["Ga", 0.1667, 0.8333, 0.4493], ["Ga", 0.0, 0.0, 0.4493], ["Ga", 0.1667, 0.3333, 0.4493], ["Ga", 0.3333, 0.6667, 0.4493], ["Ga", 0.3333, 0.1667, 0.4493], ["Ga", 0.5, 0.5, 0.4493], ["Ga", 0.6667, 0.8333, 0.4493], ["Ga", 0.5, 0.0, 0.4493], ["Ga", 0.6667, 0.3333, 0.4493], ["Ga", 0.8333, 0.6667, 0.4493], ["Ga", 0.8333, 0.1667, 0.4493], ["N", 0.1667, 0.6667, 0.4368], ["N", 0.3333, 1.0, 0.4368], ["N", 0.1667, 0.1667, 0.4368], ["N", 0.3333, 0.5, 0.4368], ["N", 0.5, 0.8333, 0.4368], ["N", 0.5, 0.3333, 0.4368], ["N", 0.6667, 0.6667, 0.4368], ["N", 0.8333, 1.0, 0.4368], ["N", 0.6667, 0.1667, 0.4368], ["N", 0.8333, 0.5, 0.4368], ["N", 0.0, 0.8333, 0.4368], ["N", 1.0, 0.3333, 0.4368], ["Ga", 0.1667, 0.6667, 0.3983], ["Ga", 0.3333, 1.0, 0.3983], ["Ga", 0.1667, 0.1667, 0.3983], ["Ga", 0.3333, 0.5, 0.3983], ["Ga", 0.5, 0.8333, 0.3983], ["Ga", 0.5, 0.3333, 0.3983], ["Ga", 0.6667, 0.6667, 0.3983], ["Ga", 0.8333, 1.0, 0.3983], ["Ga", 0.6667, 0.1667, 0.3983], ["Ga", 0.8333, 0.5, 0.3983], ["Ga", 0.0, 0.8333, 0.3983], ["Ga", 1.0, 0.3333, 0.3983], ["N", 0.0, 0.5, 0.3857], ["N", 0.1667, 0.8333, 0.3857], ["N", 0.0, 0.0, 0.3857], ["N", 0.1667, 0.3333, 0.3857], ["N", 0.3333, 0.6667, 0.3857], ["N", 0.3333, 0.1667, 0.3857], ["N", 0.5, 0.5, 0.3857], ["N", 0.6667, 0.8333, 0.3857], ["N", 0.5, 0.0, 0.3857], ["N", 0.6667, 0.3333, 0.3857], ["N", 0.8333, 0.6667, 0.3857], ["N", 0.8333, 0.1667, 0.3857], ["Ga", 0.0, 0.5, 0.3473], ["Ga", 0.1667, 0.8333, 0.3473], ["Ga", 0.0, 0.0, 0.3473], ["Ga", 0.1667, 0.3333, 0.3473], ["Ga", 0.3333, 0.6667, 0.3473], ["Ga", 0.3333, 0.1667, 0.3473], ["Ga", 0.5, 0.5, 0.3473], ["Ga", 0.6667, 0.8333, 0.3473], ["Ga", 0.5, 0.0, 0.3473], ["Ga", 0.6667, 0.3333, 0.3473], ["Ga", 0.8333, 0.6667, 0.3473], ["Ga", 0.8333, 0.1667, 0.3473], ["N", 0.1667, 0.6667, 0.3347], ["N", 0.3333, 1.0, 0.3347], ["N", 0.1667, 0.1667, 0.3347], ["N", 0.3333, 0.5, 0.3347], ["N", 0.5, 0.8333, 0.3347], ["N", 0.5, 0.3333, 0.3347], ["N", 0.6667, 0.6667, 0.3347], ["N", 0.8333, 1.0, 0.3347], ["N", 0.6667, 0.1667, 0.3347], ["N", 0.8333, 0.5, 0.3347], ["N", 0.0, 0.8333, 0.3347], ["N", 1.0, 0.3333, 0.3347], ["H", 0.3333, 1.0, 0.3146], ["H", 0.1667, 0.1667, 0.3146], ["H", 0.3333, 0.5, 0.3146], ["H", 0.5, 0.8333, 0.3146], ["H", 0.6667, 0.6667, 0.3146], ["H", 0.6667, 0.1667, 0.3146], ["H", 0.8333, 0.5, 0.3146], ["H", 0.0, 0.8333, 0.3146], ["H", 1.0, 0.3333, 0.3146], ["Ga", 0.0027, 0.5026, 0.9999], ["Ga", 0.1622, 0.8337, 0.0006], ["Ga", 0.004, 0.9983, 0.9998], ["Ga", 0.1629, 0.3303, 0.0123], ["Ga", 0.3314, 0.6617, 0.0007], ["Ga", 0.3377, 0.1781, 0.9981], ["Ga", 0.5008, 0.4992, 0.9983], ["Ga", 0.6687, 0.8357, 0.9998], ["Ga", 0.499, 0.9959, 0.9973], ["Ga", 0.6667, 0.3289, 0.9988], ["Ga", 0.8333, 0.6631, 0.9984], ["Ga", 0.8319, 0.1662, 0.9991], ["N", 0.1675, 0.6681, 0.0131], ["N", 0.3339, 0.0049, 0.0106], ["N", 0.1682, 0.1648, 0.0138], ["N", 0.3347, 0.4967, 0.0138], ["N", 0.4988, 0.8305, 0.0121], ["N", 0.5048, 0.3371, 0.0122], ["N", 0.6659, 0.6662, 0.0118], ["N", 0.8368, 0.0024, 0.0121], ["N", 0.664, 0.1608, 0.0121], ["N", 0.8335, 0.4974, 0.0121], ["N", 0.9955, 0.8302, 0.0132], ["N", 0.9961, 0.333, 0.0136], ["Ga", 0.1666, 0.6671, 0.0511], ["Ga", 0.3343, 0.0009, 0.0498], ["Ga", 0.1671, 0.1619, 0.0524], ["Ga", 0.3382, 0.5037, 0.0524], ["Ga", 0.5007, 0.8343, 0.0506], ["Ga", 0.501, 0.3341, 0.0504], ["Ga", 0.6672, 0.6668, 0.0503], ["Ga", 0.8337, 0.0003, 0.0506], ["Ga", 0.6655, 0.1656, 0.0504], ["Ga", 0.8326, 0.4999, 0.0504], ["Ga", 0.9988, 0.832, 0.051], ["Ga", 0.9951, 0.3332, 0.0524], ["N", 0.0, 0.5, 0.0636], ["N", 0.1667, 0.8333, 0.0636], ["N", 0.0, 0.0, 0.0636], ["N", 0.1667, 0.3333, 0.0636], ["N", 0.3333, 0.6667, 0.0636], ["N", 0.3333, 0.1667, 0.0636], ["N", 0.5, 0.5, 0.0636], ["N", 0.6667, 0.8333, 0.0636], ["N", 0.5, 0.0, 0.0636], ["N", 0.6667, 0.3333, 0.0636], ["N", 0.8333, 0.6667, 0.0636], ["N", 0.8333, 0.1667, 0.0636], ["Ga", 0.0, 0.5, 0.1021], ["Ga", 0.1667, 0.8333, 0.1021], ["Ga", 0.0, 0.0, 0.1021], ["Ga", 0.1667, 0.3333, 0.1021], ["Ga", 0.3333, 0.6667, 0.1021], ["Ga", 0.3333, 0.1667, 0.1021], ["Ga", 0.5, 0.5, 0.1021], ["Ga", 0.6667, 0.8333, 0.1021], ["Ga", 0.5, 0.0, 0.1021], ["Ga", 0.6667, 0.3333, 0.1021], ["Ga", 0.8333, 0.6667, 0.1021], ["Ga", 0.8333, 0.1667, 0.1021], ["N", 0.1667, 0.6667, 0.1147], ["N", 0.3333, 1.0, 0.1147], ["N", 0.1667, 0.1667, 0.1147], ["N", 0.3333, 0.5, 0.1147], ["N", 0.5, 0.8333, 0.1147], ["N", 0.5, 0.3333, 0.1147], ["N", 0.6667, 0.6667, 0.1147], ["N", 0.8333, 1.0, 0.1147], ["N", 0.6667, 0.1667, 0.1147], ["N", 0.8333, 0.5, 0.1147], ["N", 0.0, 0.8333, 0.1147], ["N", 1.0, 0.3333, 0.1147], ["Ga", 0.1667, 0.6667, 0.1531], ["Ga", 0.3333, 1.0, 0.1531], ["Ga", 0.1667, 0.1667, 0.1531], ["Ga", 0.3333, 0.5, 0.1531], ["Ga", 0.5, 0.8333, 0.1531], ["Ga", 0.5, 0.3333, 0.1531], ["Ga", 0.6667, 0.6667, 0.1531], ["Ga", 0.8333, 1.0, 0.1531], ["Ga", 0.6667, 0.1667, 0.1531], ["Ga", 0.8333, 0.5, 0.1531], ["Ga", 0.0, 0.8333, 0.1531], ["Ga", 1.0, 0.3333, 0.1531], ["N", 0.0, 0.5, 0.1657], ["N", 0.1667, 0.8333, 0.1657], ["N", 0.0, 0.0, 0.1657], ["N", 0.1667, 0.3333, 0.1657], ["N", 0.3333, 0.6667, 0.1657], ["N", 0.3333, 0.1667, 0.1657], ["N", 0.5, 0.5, 0.1657], ["N", 0.6667, 0.8333, 0.1657], ["N", 0.5, 0.0, 0.1657], ["N", 0.6667, 0.3333, 0.1657], ["N", 0.8333, 0.6667, 0.1657], ["N", 0.8333, 0.1667, 0.1657], ["Ga", 0.0, 0.5, 0.2042], ["Ga", 0.1667, 0.8333, 0.2042], ["Ga", 0.0, 0.0, 0.2042], ["Ga", 0.1667, 0.3333, 0.2042], ["Ga", 0.3333, 0.6667, 0.2042], ["Ga", 0.3333, 0.1667, 0.2042], ["Ga", 0.5, 0.5, 0.2042], ["Ga", 0.6667, 0.8333, 0.2042], ["Ga", 0.5, 0.0, 0.2042], ["Ga", 0.6667, 0.3333, 0.2042], ["Ga", 0.8333, 0.6667, 0.2042], ["Ga", 0.8333, 0.1667, 0.2042], ["N", 0.1667, 0.6667, 0.2168], ["N", 0.3333, 1.0, 0.2168], ["N", 0.1667, 0.1667, 0.2168], ["N", 0.3333, 0.5, 0.2168], ["N", 0.5, 0.8333, 0.2168], ["N", 0.5, 0.3333, 0.2168], ["N", 0.6667, 0.6667, 0.2168], ["N", 0.8333, 1.0, 0.2168], ["N", 0.6667, 0.1667, 0.2168], ["N", 0.8333, 0.5, 0.2168], ["N", 0.0, 0.8333, 0.2168], ["N", 1.0, 0.3333, 0.2168], ["H", 0.3333, 1.0, 0.2368], ["H", 0.1667, 0.1667, 0.2368], ["H", 0.3333, 0.5, 0.2368], ["H", 0.5, 0.8333, 0.2368], ["H", 0.6667, 0.6667, 0.2368], ["H", 0.6667, 0.1667, 0.2368], ["H", 0.8333, 0.5, 0.2368], ["H", 0.0, 0.8333, 0.2368], ["H", 1.0, 0.3333, 0.2368], ["Mg", 0.1686, 0.6707, 0.9531], ["Mg", 0.7298, 0.8555, 0.8953], ["O", 0.0321, 0.0128, 0.5878], ["Sr", 0.9571, 0.4168, 0.5961], ["O", 0.2745, 0.7787, 0.8335], ["O", 0.2107, 0.0527, 0.6507], ["O", 0.5692, 0.897, 0.8936], ["O", 0.6305, 0.9395, 0.7946], ["Sr", 0.429, 0.5245, 0.8897], ["O", 0.779, 0.5536, 0.7368], ["Sr", 0.0319, 0.1655, 0.8846], ["Sr", 0.9726, 0.822, 0.9341], ["O", 0.1364, 0.4619, 0.748], ["O", 0.8231, 0.3366, 0.9117], ["O", 0.4535, 0.6311, 0.8493], ["O", 0.1477, 0.3238, 0.5894], ["O", 0.2445, 0.5023, 0.8061], ["O", 0.4868, 0.9725, 0.9613], ["O", 0.7077, 0.3545, 0.5891], ["Sr", 0.0614, 0.5104, 0.8982], ["O", 0.896, 0.3661, 0.7014], ["Mg", 0.0053, 0.9008, 0.8548], ["O", 0.752, 0.4082, 0.8289], ["O", 0.6661, 0.6347, 0.8002], ["Sr", 0.2836, 0.7226, 0.7838], ["O", 0.3684, 0.1572, 0.7169], ["Sr", 0.6301, 0.2652, 0.7175], ["O", 0.686, 0.849, 0.9632], ["O", 0.977, 0.717, 0.8624], ["Sr", 0.6068, 0.8338, 0.7197], ["Mg", 0.852, 0.351, 0.9497], ["O", 0.0118, 0.2175, 0.7835], ["O", 0.9872, 0.4781, 0.6393], ["O", 0.0435, 0.7449, 0.6738], ["Sr", 0.5289, 0.5085, 0.7423], ["O", 0.8162, 0.6524, 0.9624], ["Mg", 0.3411, 0.8106, 0.6016], ["O", 0.085, 0.5071, 0.853], ["Sr", 0.2526, 0.6279, 0.6702], ["Sr", 0.7309, 0.607, 0.8507], ["O", 0.7694, 0.6349, 0.6364], ["Sr", 0.9378, 0.79, 0.7808], ["O", 0.2385, 0.4062, 0.6555], ["O", 0.1386, 0.8165, 0.965], ["Sr", 0.7591, 0.4732, 0.7846], ["O", 0.0158, 0.4957, 0.9637], ["O", 0.1822, 0.8405, 0.5901], ["Mg", 0.3892, 0.1847, 0.8755], ["O", 0.0571, 0.8538, 0.7367], ["Sr", 0.3398, 0.2695, 0.6788], ["O", 0.0397, 0.9396, 0.8161], ["Sr", 0.6534, 0.0984, 0.9257], ["O", 0.022, 0.0114, 0.9642], ["Sr", 0.0287, 0.7113, 0.6272], ["Sr", 0.2357, 0.9105, 0.7016], ["O", 0.8832, 0.9966, 0.9152], ["Sr", 0.8357, 0.5121, 0.6733], ["Mg", 0.6634, 0.6718, 0.9512], ["Mg", 0.1954, 0.3768, 0.7757], ["O", 0.2317, 0.7387, 0.9175], ["O", 0.181, 0.0647, 0.8699], ["Mg", 0.3096, 0.5908, 0.7304], ["O", 0.7695, 0.7852, 0.6944], ["O", 0.8906, 0.0593, 0.6373], ["O", 0.5171, 0.4886, 0.5897], ["Sr", 0.7024, 0.2803, 0.8695], ["Sr", 0.4688, 0.7729, 0.937], ["O", 0.8467, 0.1703, 0.588], ["Sr", 0.3149, 0.0181, 0.9439], ["Sr", 0.5884, 0.6018, 0.6702], ["O", 0.3017, 0.6196, 0.9659], ["O", 0.4905, 0.5124, 0.9619], ["Sr", 0.4358, 0.459, 0.8162], ["O", 0.3988, 0.7729, 0.6352], ["O", 0.4653, 0.1373, 0.9072], ["Sr", 0.5604, 0.3697, 0.9332], ["Mg", 0.8626, 0.0179, 0.9519], ["O", 0.7652, 0.8188, 0.7528], ["Sr", 0.021, 0.5844, 0.7308], ["Mg", 0.5758, 0.0374, 0.7645], ["Sr", 0.8816, 0.0317, 0.8113], ["O", 0.341, 0.2202, 0.963], ["O", 0.4549, 0.6822, 0.7579], ["Mg", 0.6237, 0.7687, 0.78], ["O", 0.8595, 0.659, 0.5862], ["O", 0.2631, 0.6311, 0.5843], ["Mg", 0.2725, 0.6001, 0.839], ["O", 0.8496, 0.1786, 0.9626], ["O", 0.2651, 0.7211, 0.7138], ["Sr", 0.8155, 0.8288, 0.6083], ["O", 0.1924, 0.3804, 0.9079], ["Sr", 0.6503, 0.0152, 0.617], ["O", 0.6392, 0.842, 0.5874], ["O", 0.4278, 0.5673, 0.7048], ["Sr", 0.2645, 0.1029, 0.7577], ["O", 0.6438, 0.0558, 0.7286], ["O", 0.4679, 0.0983, 0.8507], ["Sr", 0.3421, 0.8898, 0.8807], ["Sr", 0.9741, 0.3736, 0.8146], ["Sr", 0.2261, 0.3666, 0.9531], ["Mg", 0.0579, 0.656, 0.8358], ["Sr", 0.2722, 0.0764, 0.6076], ["O", 0.6729, 0.309, 0.9632], ["Sr", 0.5997, 0.8825, 0.8454], ["Sr", 0.6242, 0.1561, 0.8138], ["O", 0.5137, 0.3872, 0.8714], ["Sr", 0.274, 0.99, 0.8217], ["Sr", 0.3403, 0.5176, 0.6135], ["Sr", 0.8938, 0.2275, 0.7443], ["Sr", 0.9905, 0.2939, 0.6643], ["Mg", 0.692, 0.5088, 0.6045], ["O", 0.3959, 0.0061, 0.7805], ["O", 0.0162, 0.6241, 0.7954], ["O", 0.5864, 0.3929, 0.6798], ["O", 0.8119, 0.8746, 0.8592], ["Mg", 0.8524, 0.7576, 0.7264], ["O", 0.7146, 0.2492, 0.77], ["O", 0.6476, 0.6725, 0.9132], ["O", 0.8089, 0.1577, 0.8411], ["Mg", 0.9974, 0.1506, 0.6049], ["O", 0.3558, 0.3407, 0.7731], ["O", 0.4712, 0.0034, 0.5888], ["Sr", 0.9692, 0.9215, 0.6685]]}, "structure_after_r2scan": {"lattice_angstrom": [[9.567, 5.524, 0.0], [-9.567, 5.524, 0.0], [0.0, 0.0, 50.881]], "sites_fractional": [["Ga", 0.0015, 0.5032, 0.5401], ["Ga", 0.1635, 0.8308, 0.5546], ["Ga", 0.0032, 0.9978, 0.5525], ["Ga", 0.1676, 0.3341, 0.5539], ["Ga", 0.3266, 0.6599, 0.5514], ["Ga", 0.335, 0.1682, 0.5429], ["Ga", 0.5039, 0.4983, 0.5541], ["Ga", 0.6602, 0.8299, 0.5529], ["Ga", 0.4978, 0.9988, 0.5537], ["Ga", 0.6707, 0.3285, 0.5539], ["Ga", 0.837, 0.6656, 0.5511], ["Ga", 0.8295, 0.1577, 0.5526], ["N", 0.1673, 0.6722, 0.5371], ["N", 0.3304, 0.9973, 0.5391], ["N", 0.1665, 0.1688, 0.5387], ["N", 0.3351, 0.4958, 0.5398], ["N", 0.494, 0.8306, 0.5393], ["N", 0.5062, 0.3334, 0.5391], ["N", 0.667, 0.6651, 0.5396], ["N", 0.8344, 0.9956, 0.5394], ["N", 0.6655, 0.1617, 0.5396], ["N", 0.83, 0.4961, 0.5373], ["N", 0.0035, 0.8336, 0.5389], ["N", 0.9995, 0.3316, 0.539], ["Ga", 0.1705, 0.6713, 0.4991], ["Ga", 0.3332, 0.9968, 0.5003], ["Ga", 0.164, 0.1667, 0.4999], ["Ga", 0.3342, 0.4993, 0.5014], ["Ga", 0.5001, 0.8336, 0.5012], ["Ga", 0.5036, 0.3366, 0.5002], ["Ga", 0.6663, 0.6672, 0.5014], ["Ga", 0.8328, 0.9984, 0.5012], ["Ga", 0.6662, 0.1658, 0.5013], ["Ga", 0.8294, 0.4997, 0.4992], ["Ga", 0.001, 0.8336, 0.501], ["Ga", 0.9997, 0.3291, 0.5], ["N", 0.0, 0.5, 0.4878], ["N", 0.1667, 0.8333, 0.4878], ["N", 0.0, 0.0, 0.4878], ["N", 0.1667, 0.3333, 0.4878], ["N", 0.3333, 0.6667, 0.4878], ["N", 0.3333, 0.1667, 0.4878], ["N", 0.5, 0.5, 0.4878], ["N", 0.6667, 0.8333, 0.4878], ["N", 0.5, 0.0, 0.4878], ["N", 0.6667, 0.3333, 0.4878], ["N", 0.8333, 0.6667, 0.4878], ["N", 0.8333, 0.1667, 0.4878], ["Ga", 0.0, 0.5, 0.4493], ["Ga", 0.1667, 0.8333, 0.4493], ["Ga", 0.0, 0.0, 0.4493], ["Ga", 0.1667, 0.3333, 0.4493], ["Ga", 0.3333, 0.6667, 0.4493], ["Ga", 0.3333, 0.1667, 0.4493], ["Ga", 0.5, 0.5, 0.4493], ["Ga", 0.6667, 0.8333, 0.4493], ["Ga", 0.5, 0.0, 0.4493], ["Ga", 0.6667, 0.3333, 0.4493], ["Ga", 0.8333, 0.6667, 0.4493], ["Ga", 0.8333, 0.1667, 0.4493], ["N", 0.1667, 0.6667, 0.4368], ["N", 0.3333, 1.0, 0.4368], ["N", 0.1667, 0.1667, 0.4368], ["N", 0.3333, 0.5, 0.4368], ["N", 0.5, 0.8333, 0.4368], ["N", 0.5, 0.3333, 0.4368], ["N", 0.6667, 0.6667, 0.4368], ["N", 0.8333, 1.0, 0.4368], ["N", 0.6667, 0.1667, 0.4368], ["N", 0.8333, 0.5, 0.4368], ["N", 0.0, 0.8333, 0.4368], ["N", 1.0, 0.3333, 0.4368], ["Ga", 0.1667, 0.6667, 0.3983], ["Ga", 0.3333, 1.0, 0.3983], ["Ga", 0.1667, 0.1667, 0.3983], ["Ga", 0.3333, 0.5, 0.3983], ["Ga", 0.5, 0.8333, 0.3983], ["Ga", 0.5, 0.3333, 0.3983], ["Ga", 0.6667, 0.6667, 0.3983], ["Ga", 0.8333, 1.0, 0.3983], ["Ga", 0.6667, 0.1667, 0.3983], ["Ga", 0.8333, 0.5, 0.3983], ["Ga", 0.0, 0.8333, 0.3983], ["Ga", 1.0, 0.3333, 0.3983], ["N", 0.0, 0.5, 0.3857], ["N", 0.1667, 0.8333, 0.3857], ["N", 0.0, 0.0, 0.3857], ["N", 0.1667, 0.3333, 0.3857], ["N", 0.3333, 0.6667, 0.3857], ["N", 0.3333, 0.1667, 0.3857], ["N", 0.5, 0.5, 0.3857], ["N", 0.6667, 0.8333, 0.3857], ["N", 0.5, 0.0, 0.3857], ["N", 0.6667, 0.3333, 0.3857], ["N", 0.8333, 0.6667, 0.3857], ["N", 0.8333, 0.1667, 0.3857], ["Ga", 0.0, 0.5, 0.3473], ["Ga", 0.1667, 0.8333, 0.3473], ["Ga", 0.0, 0.0, 0.3473], ["Ga", 0.1667, 0.3333, 0.3473], ["Ga", 0.3333, 0.6667, 0.3473], ["Ga", 0.3333, 0.1667, 0.3473], ["Ga", 0.5, 0.5, 0.3473], ["Ga", 0.6667, 0.8333, 0.3473], ["Ga", 0.5, 0.0, 0.3473], ["Ga", 0.6667, 0.3333, 0.3473], ["Ga", 0.8333, 0.6667, 0.3473], ["Ga", 0.8333, 0.1667, 0.3473], ["N", 0.1667, 0.6667, 0.3347], ["N", 0.3333, 1.0, 0.3347], ["N", 0.1667, 0.1667, 0.3347], ["N", 0.3333, 0.5, 0.3347], ["N", 0.5, 0.8333, 0.3347], ["N", 0.5, 0.3333, 0.3347], ["N", 0.6667, 0.6667, 0.3347], ["N", 0.8333, 1.0, 0.3347], ["N", 0.6667, 0.1667, 0.3347], ["N", 0.8333, 0.5, 0.3347], ["N", 0.0, 0.8333, 0.3347], ["N", 1.0, 0.3333, 0.3347], ["H", 0.3333, 1.0, 0.3146], ["H", 0.1667, 0.1667, 0.3146], ["H", 0.3333, 0.5, 0.3146], ["H", 0.5, 0.8333, 0.3146], ["H", 0.6667, 0.6667, 0.3146], ["H", 0.6667, 0.1667, 0.3146], ["H", 0.8333, 0.5, 0.3146], ["H", 0.0, 0.8333, 0.3146], ["H", 1.0, 0.3333, 0.3146], ["Ga", 0.0021, 0.5035, 0.0002], ["Ga", 0.1626, 0.8344, 0.001], ["Ga", 0.0016, 0.9967, 0.9988], ["Ga", 0.1627, 0.3305, 0.0114], ["Ga", 0.3315, 0.663, 0.0005], ["Ga", 0.3368, 0.179, 0.9981], ["Ga", 0.5007, 0.4998, 0.998], ["Ga", 0.6683, 0.837, 0.9999], ["Ga", 0.4997, 0.9979, 0.9971], ["Ga", 0.6661, 0.3299, 0.9988], ["Ga", 0.8325, 0.6632, 0.9986], ["Ga", 0.8316, 0.1678, 0.9994], ["N", 0.1679, 0.6686, 0.0133], ["N", 0.3343, 0.0062, 0.0108], ["N", 0.1655, 0.1637, 0.0134], ["N", 0.3343, 0.4973, 0.0135], ["N", 0.4984, 0.8317, 0.0121], ["N", 0.5041, 0.338, 0.0123], ["N", 0.6656, 0.6671, 0.0119], ["N", 0.8368, 0.0034, 0.0122], ["N", 0.6641, 0.1622, 0.0124], ["N", 0.8332, 0.4982, 0.0123], ["N", 0.9951, 0.8308, 0.0132], ["N", 0.9967, 0.3342, 0.0137], ["Ga", 0.1667, 0.6671, 0.0511], ["Ga", 0.3346, 0.0013, 0.0497], ["Ga", 0.1667, 0.1619, 0.052], ["Ga", 0.3377, 0.5034, 0.052], ["Ga", 0.5005, 0.8345, 0.0504], ["Ga", 0.5012, 0.3343, 0.0503], ["Ga", 0.6671, 0.6669, 0.0501], ["Ga", 0.8339, 0.0004, 0.0504], ["Ga", 0.6653, 0.1656, 0.0503], ["Ga", 0.8325, 0.5, 0.0504], ["Ga", 0.9985, 0.8322, 0.0509], ["Ga", 0.9955, 0.3334, 0.0523], ["N", 0.0, 0.5, 0.0636], ["N", 0.1667, 0.8333, 0.0636], ["N", 0.0, 0.0, 0.0636], ["N", 0.1667, 0.3333, 0.0636], ["N", 0.3333, 0.6667, 0.0636], ["N", 0.3333, 0.1667, 0.0636], ["N", 0.5, 0.5, 0.0636], ["N", 0.6667, 0.8333, 0.0636], ["N", 0.5, 0.0, 0.0636], ["N", 0.6667, 0.3333, 0.0636], ["N", 0.8333, 0.6667, 0.0636], ["N", 0.8333, 0.1667, 0.0636], ["Ga", 0.0, 0.5, 0.1021], ["Ga", 0.1667, 0.8333, 0.1021], ["Ga", 0.0, 0.0, 0.1021], ["Ga", 0.1667, 0.3333, 0.1021], ["Ga", 0.3333, 0.6667, 0.1021], ["Ga", 0.3333, 0.1667, 0.1021], ["Ga", 0.5, 0.5, 0.1021], ["Ga", 0.6667, 0.8333, 0.1021], ["Ga", 0.5, 0.0, 0.1021], ["Ga", 0.6667, 0.3333, 0.1021], ["Ga", 0.8333, 0.6667, 0.1021], ["Ga", 0.8333, 0.1667, 0.1021], ["N", 0.1667, 0.6667, 0.1147], ["N", 0.3333, 1.0, 0.1147], ["N", 0.1667, 0.1667, 0.1147], ["N", 0.3333, 0.5, 0.1147], ["N", 0.5, 0.8333, 0.1147], ["N", 0.5, 0.3333, 0.1147], ["N", 0.6667, 0.6667, 0.1147], ["N", 0.8333, 1.0, 0.1147], ["N", 0.6667, 0.1667, 0.1147], ["N", 0.8333, 0.5, 0.1147], ["N", 0.0, 0.8333, 0.1147], ["N", 1.0, 0.3333, 0.1147], ["Ga", 0.1667, 0.6667, 0.1531], ["Ga", 0.3333, 1.0, 0.1531], ["Ga", 0.1667, 0.1667, 0.1531], ["Ga", 0.3333, 0.5, 0.1531], ["Ga", 0.5, 0.8333, 0.1531], ["Ga", 0.5, 0.3333, 0.1531], ["Ga", 0.6667, 0.6667, 0.1531], ["Ga", 0.8333, 1.0, 0.1531], ["Ga", 0.6667, 0.1667, 0.1531], ["Ga", 0.8333, 0.5, 0.1531], ["Ga", 0.0, 0.8333, 0.1531], ["Ga", 1.0, 0.3333, 0.1531], ["N", 0.0, 0.5, 0.1657], ["N", 0.1667, 0.8333, 0.1657], ["N", 0.0, 0.0, 0.1657], ["N", 0.1667, 0.3333, 0.1657], ["N", 0.3333, 0.6667, 0.1657], ["N", 0.3333, 0.1667, 0.1657], ["N", 0.5, 0.5, 0.1657], ["N", 0.6667, 0.8333, 0.1657], ["N", 0.5, 0.0, 0.1657], ["N", 0.6667, 0.3333, 0.1657], ["N", 0.8333, 0.6667, 0.1657], ["N", 0.8333, 0.1667, 0.1657], ["Ga", 0.0, 0.5, 0.2042], ["Ga", 0.1667, 0.8333, 0.2042], ["Ga", 0.0, 0.0, 0.2042], ["Ga", 0.1667, 0.3333, 0.2042], ["Ga", 0.3333, 0.6667, 0.2042], ["Ga", 0.3333, 0.1667, 0.2042], ["Ga", 0.5, 0.5, 0.2042], ["Ga", 0.6667, 0.8333, 0.2042], ["Ga", 0.5, 0.0, 0.2042], ["Ga", 0.6667, 0.3333, 0.2042], ["Ga", 0.8333, 0.6667, 0.2042], ["Ga", 0.8333, 0.1667, 0.2042], ["N", 0.1667, 0.6667, 0.2168], ["N", 0.3333, 1.0, 0.2168], ["N", 0.1667, 0.1667, 0.2168], ["N", 0.3333, 0.5, 0.2168], ["N", 0.5, 0.8333, 0.2168], ["N", 0.5, 0.3333, 0.2168], ["N", 0.6667, 0.6667, 0.2168], ["N", 0.8333, 1.0, 0.2168], ["N", 0.6667, 0.1667, 0.2168], ["N", 0.8333, 0.5, 0.2168], ["N", 0.0, 0.8333, 0.2168], ["N", 1.0, 0.3333, 0.2168], ["H", 0.3333, 1.0, 0.2368], ["H", 0.1667, 0.1667, 0.2368], ["H", 0.3333, 0.5, 0.2368], ["H", 0.5, 0.8333, 0.2368], ["H", 0.6667, 0.6667, 0.2368], ["H", 0.6667, 0.1667, 0.2368], ["H", 0.8333, 0.5, 0.2368], ["H", 0.0, 0.8333, 0.2368], ["H", 1.0, 0.3333, 0.2368], ["Mg", 0.1666, 0.6705, 0.9528], ["Mg", 0.7285, 0.8675, 0.8948], ["O", 0.0338, 0.009, 0.5882], ["Sr", 0.9528, 0.4064, 0.597], ["O", 0.2864, 0.7843, 0.8327], ["O", 0.2338, 0.0815, 0.6503], ["O", 0.5539, 0.8862, 0.892], ["O", 0.618, 0.9333, 0.7939], ["Sr", 0.4342, 0.5359, 0.8896], ["O", 0.7948, 0.5816, 0.7382], ["Sr", 0.0229, 0.1781, 0.8828], ["Sr", 0.975, 0.8093, 0.9339], ["O", 0.1422, 0.4429, 0.7436], ["O", 0.8193, 0.3489, 0.9117], ["O", 0.4606, 0.6269, 0.8474], ["O", 0.1457, 0.3204, 0.5896], ["O", 0.2542, 0.5108, 0.8033], ["O", 0.4888, 0.9769, 0.9613], ["O", 0.7067, 0.3486, 0.5887], ["Sr", 0.0571, 0.5196, 0.8961], ["O", 0.8883, 0.3701, 0.7028], ["Mg", 0.0102, 0.9089, 0.8552], ["O", 0.7249, 0.4117, 0.8283], ["O", 0.6912, 0.6634, 0.7998], ["Sr", 0.3177, 0.7455, 0.7837], ["O", 0.3757, 0.1658, 0.7154], ["Sr", 0.6371, 0.2654, 0.7181], ["O", 0.6835, 0.8506, 0.9636], ["O", 0.9844, 0.7228, 0.8611], ["Sr", 0.6184, 0.8437, 0.719], ["Mg", 0.8507, 0.3543, 0.9497], ["O", 0.0223, 0.2209, 0.7837], ["O", 0.9769, 0.4723, 0.6401], ["O", 0.0544, 0.767, 0.6703], ["Sr", 0.5339, 0.5001, 0.734], ["O", 0.8147, 0.6521, 0.9628], ["Mg", 0.3429, 0.807, 0.6024], ["O", 0.0889, 0.5094, 0.8509], ["Sr", 0.2676, 0.6339, 0.6715], ["Sr", 0.7348, 0.6206, 0.8504], ["O", 0.7609, 0.6168, 0.636], ["Sr", 0.9488, 0.8009, 0.7803], ["O", 0.2303, 0.4071, 0.6563], ["O", 0.1393, 0.8166, 0.9657], ["Sr", 0.76, 0.4818, 0.784], ["O", 0.015, 0.4972, 0.9643], ["O", 0.1835, 0.8369, 0.5906], ["Mg", 0.3832, 0.1877, 0.8773], ["O", 0.0707, 0.8782, 0.7354], ["Sr", 0.3493, 0.2862, 0.6784], ["O", 0.0454, 0.9473, 0.8167], ["Sr", 0.6603, 0.102, 0.9238], ["O", 0.0111, 0.0004, 0.9629], ["Sr", 0.0209, 0.6976, 0.6263], ["Sr", 0.2419, 0.9145, 0.7017], ["O", 0.854, 0.0327, 0.9141], ["Sr", 0.8421, 0.5364, 0.6772], ["Mg", 0.6639, 0.6752, 0.9512], ["Mg", 0.2046, 0.3781, 0.7737], ["O", 0.2182, 0.7445, 0.9174], ["O", 0.1748, 0.0701, 0.873], ["Mg", 0.3162, 0.5946, 0.7297], ["O", 0.787, 0.8008, 0.6934], ["O", 0.8943, 0.057, 0.638], ["O", 0.51, 0.4759, 0.5895], ["Sr", 0.6904, 0.2934, 0.8699], ["Sr", 0.4704, 0.7805, 0.9366], ["O", 0.8447, 0.1617, 0.5883], ["Sr", 0.3143, 0.0197, 0.9437], ["Sr", 0.6028, 0.6289, 0.6681], ["O", 0.3035, 0.6247, 0.9655], ["O", 0.4915, 0.5139, 0.9618], ["Sr", 0.4551, 0.4791, 0.8108], ["O", 0.4149, 0.775, 0.6352], ["O", 0.463, 0.1302, 0.9073], ["Sr", 0.5624, 0.3708, 0.9317], ["Mg", 0.8583, 0.0212, 0.9514], ["O", 0.7939, 0.8649, 0.7524], ["Sr", 0.0229, 0.5755, 0.7352], ["Mg", 0.5836, 0.046, 0.7648], ["Sr", 0.881, 0.0315, 0.8103], ["O", 0.3349, 0.2203, 0.9633], ["O", 0.4699, 0.6821, 0.7557], ["Mg", 0.639, 0.7798, 0.7773], ["O", 0.8563, 0.6545, 0.586], ["O", 0.2656, 0.6284, 0.585], ["Mg", 0.2781, 0.599, 0.8373], ["O", 0.8516, 0.1838, 0.9633], ["O", 0.2536, 0.7176, 0.7157], ["Sr", 0.8215, 0.8246, 0.6098], ["O", 0.1927, 0.3959, 0.9069], ["Sr", 0.6491, 0.0033, 0.6181], ["O", 0.6448, 0.8328, 0.5882], ["O", 0.435, 0.5955, 0.7009], ["Sr", 0.2701, 0.1095, 0.7562], ["O", 0.6407, 0.0572, 0.7285], ["O", 0.4626, 0.1095, 0.8508], ["Sr", 0.3406, 0.8953, 0.8805], ["Sr", 0.9788, 0.3771, 0.8121], ["Sr", 0.2277, 0.3734, 0.9516], ["Mg", 0.068, 0.6637, 0.8344], ["Sr", 0.2795, 0.0777, 0.6072], ["O", 0.6722, 0.3123, 0.9636], ["Sr", 0.5962, 0.8813, 0.844], ["Sr", 0.6245, 0.1655, 0.8143], ["O", 0.5235, 0.3896, 0.8796], ["Sr", 0.2785, 0.9962, 0.8209], ["Sr", 0.3386, 0.5102, 0.614], ["Sr", 0.8994, 0.2143, 0.7442], ["Sr", 0.9843, 0.2991, 0.666], ["Mg", 0.6884, 0.5012, 0.6038], ["O", 0.4035, 0.0171, 0.78], ["O", 0.0184, 0.6247, 0.7944], ["O", 0.5945, 0.4299, 0.6874], ["O", 0.8169, 0.8834, 0.8599], ["Mg", 0.8681, 0.7828, 0.7266], ["O", 0.7325, 0.2568, 0.7706], ["O", 0.6563, 0.6888, 0.9135], ["O", 0.8091, 0.1636, 0.8395], ["Mg", 0.9982, 0.1462, 0.6053], ["O", 0.3715, 0.3515, 0.7697], ["O", 0.4742, 0.9982, 0.5892], ["Sr", 0.9972, 0.9509, 0.6694]]}, "definitions": "The barrier for holes is the channel's valence edge less the insulator's, and that for electrons is the insulator's conduction edge less the channel's. By our own rule, the glass's valence edge passes over one filled level for every 20 anions, which in oxides usually puts it 0.2 to 0.7 eV under the highest, and with nitrogen can put it further. Its conduction edge passes over up to as many empty levels that are spread over fewer than ten atoms.", "run_times": ["r²SCAN and HSE06 on the channel's crystal (4 atoms): 11 s on 16 vCPUs (Intel Xeon).", "melt, quench and vibrations of the glass with PET-MAD, 6 runs (108 atoms): 1,718 to 2,074 s each on 4 vCPUs (AMD EPYC).", "r²SCAN relaxation of the glass in the DFT code, 6 runs (108 atoms): 118 to 768 s each on 16 vCPUs (AMD EPYC, Intel Xeon).", "levels of the glass in the DFT code, once with HSE06 and twice with dielectric-dependent PBE0, 6 runs (108 atoms): 316 to 507 s each on 16 vCPUs (AMD EPYC, Intel Xeon).", "melt and quench of the insulator on the channel with PET-MAD, 10 runs (291 atoms): 641 to 1,839 s each on 16 vCPUs (AMD EPYC, Intel Xeon).", "r²SCAN relaxation of the stack in the DFT code, 10 runs (381 atoms): 611 to 1,734 s each on 16 vCPUs (AMD EPYC, Intel Xeon)."]}